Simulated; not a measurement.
{"formula": "CaMgIrGe2", "space_group": "I-4m2", "property": "electric field gradients and quadrupole couplings", "method": {"name": "r²SCAN", "program": "dft", "known_error": "These runs use's own PAW data, which differ from the ground state's."}, "notes": ["The gradients are for atoms at rest. Vzz is the tensor's principal value of largest size. A coupling is the size of eQVzz/h, for the isotope's tabulated quadrupole moment Q (Stone, IAEA, INDC(NDS)-0833, 2021).", "Spin–orbit coupling is left out, which can move the gradients at and beside Ir. In our tests it moved some heavy elements' by next to nothing, and Bi's in Bi₂Se₃ by over half."], "caution": "Some of these results are doubtful; see the notes after them.", "values": {"sites": {"Ca": {"Vzz_1e21_V_per_m2": -0.55, "asymmetry": 0.0, "isotope": "43Ca", "quadrupole_coupling_size_MHz": 0.544, "highest_NQR_line_MHz": 0.117}, "Mg": {"Vzz_1e21_V_per_m2": 0.69, "asymmetry": 0.0, "isotope": "25Mg", "quadrupole_coupling_size_MHz": 3.31, "highest_NQR_line_MHz": 0.992}, "Ir": {"Vzz_1e21_V_per_m2": -2.47, "asymmetry": 0.0, "Vzz_axis": "along c", "isotope": "191Ir", "quadrupole_coupling_size_MHz": 48.8, "highest_NQR_line_MHz": 24.4}, "Ge": {"Vzz_1e21_V_per_m2": 4.85, "asymmetry": 0.8, "isotope": "73Ge", "quadrupole_coupling_size_MHz": 23.0, "highest_NQR_line_MHz": 3.62}}}, "structure": {"cell": {"a": 4.114, "c": 11.161}, "sites": [["Ca", "2a", 0, 0, 0], ["Mg", "2c", 0, 0.5, 0.25], ["Ir", "2d", 0, 0.5, 0.75], ["Ge", "4e", 0, 0, 0.3868]], "relaxed_in": "r²SCAN", "starting_structure": "a calculated one from the Alexandria database"}, "ground_state": {"method": "r²SCAN", "program": "dft", "energy_above_hull_meV_per_atom": 93, "magnetic_order": "none"}, "notes_on_the_results": {"notes": ["By Löwdin's projections in the DFT code, Ir's d orbitals hold 8.26 electrons, and dxy + dx²−y² − (dxz + dyz)/2 − dz² is +0.16, with z along the axis of Vzz. These counts move charge from anions to cations, so they compare only between sites with like neighbours, and to about 0.03 electron. A positive imbalance makes Vzz more positive, but uneven p orbitals, which aren't counted, often outweigh it.", "The gradient at Ir is less sure than the known error says.", "At Ca, Mg and Ge, a coarser mesh of k-points may change the gradient by up to a quarter, or by 0.04 × 10²¹ V/m² where it is small."]}, "run_times": {"this_property": ["r²SCAN single point with electric field gradients (5 atoms, 4,000 k-points): 1.7 min on 4 vCPUs (Intel Xeon).", "r²SCAN single point with electric field gradients on a coarser k-mesh as a check (5 atoms, 1,944 k-points): 36 s on 4 vCPUs (Intel Xeon).", "r²SCAN single point (5 atoms, 864 k-points): 28 s on 4 vCPUs (Intel Xeon).", "Together these used 11 vCPU-minutes."]}}